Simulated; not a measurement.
{"formula": "Hf2Pd9Ga", "space_group": "P4/mmm", "property": "plasma frequency and Fermi velocity", "method": {"name": "r²SCAN", "program": "The DFT code and BoltzTraP2 26.3.1", "known_error": "In our tests on 28 metals, its plasma frequencies missed the measured ones by 13% in the median and were mostly too high, most of all in the magnets Fe and FeSn, at 1.7 and 2.6 times the measured."}, "notes": ["BoltzTraP2 interpolated the bands from 300 irreducible k-points. The sums over the Fermi surface are at 300 K, without spin–orbit coupling. The plasma frequency is Drude's, unscreened. All electrons are taken to have one mean free path λ, which isn't calculated. Correlations that make electrons heavier are left out."], "values": {"plasma_frequency_eV": 2.96, "rms_fermi_velocity_1e5_m_per_s": 5.18, "resistivity_times_mean_free_path_1e-16_ohm_m2": 31.2, "lowest_plasma_frequency_eV": 2.64, "highest_plasma_frequency_eV": 3.11, "resistivity_times_mean_free_path_along_best_axis_1e-16_ohm_m2": 28.3, "resistivity_times_mean_free_path_along_worst_axis_1e-16_ohm_m2": 39.3}, "structure": {"cell": {"a": 3.961, "c": 11.797}, "sites": [["Hf", "2g", 0, 0, 0.3274], ["Pd", "1c", 0.5, 0.5, 0], ["Pd", "2e", 0, 0.5, 0.5], ["Pd", "2h", 0.5, 0.5, 0.3313], ["Pd", "4i", 0, 0.5, 0.1633], ["Ga", "1a", 0, 0, 0]], "relaxed_in": "r²SCAN", "starting_structure": "a calculated one from the Alexandria database"}, "ground_state": {"method": "r²SCAN", "program": "dft", "energy_above_hull_meV_per_atom": 1, "magnetic_order": "none"}, "notes_on_the_results": {"notes": ["The plasma frequency is 3.11 eV in the ab plane and 2.64 along c, with a root mean square of 2.96. On their own k-mesh, these sums have 0.19 states per eV and atom at the Fermi level.", "The resistivity times λ is 28.3 × 10⁻¹⁶ Ω m² in the ab plane and 39.3 along c, with a harmonic mean of 31.2."]}, "run_times": {"this_property": ["r²SCAN single point with band energies (12 atoms, 256 k-points, bands at 56 k-points): 45 s on 4 vCPUs (Intel Xeon).", "r²SCAN single point with band energies, 4 runs (12 atoms, 256 k-points): from 28 s (bands at 126 k-points) to 37 s (bands at 320 k-points) on 16 vCPUs (Intel Xeon), summing to 2.1 min.", "BoltzTraP2, band interpolation and Boltzmann transport, 3 runs (12 atoms, 9 bands): from 6 s (56 irreducible k-points) to 7 s (126 irreducible k-points) on 4 vCPUs, summing to 19 s.", "Together these used 39 vCPU-minutes."]}}